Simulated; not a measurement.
{"formula": "Sr3MgOs2O9", "space_group": "P-3m1", "property": "electric field gradients and quadrupole couplings", "method": {"name": "r²SCAN", "program": "dft", "known_error": "These runs use the DFT code's usual PAW data, as the ground state did."}, "notes": ["The gradients are for atoms at rest. Vzz is the tensor's principal value of largest size. A coupling is the size of eQVzz/h, for the isotope's tabulated quadrupole moment Q (Stone, IAEA, INDC(NDS)-0833, 2021). A site's number counts its element's sites in the structure's order.", "Spin–orbit coupling is left out, which can move the gradients at and beside Os. In our tests it moved some heavy elements' by next to nothing, and Bi's in Bi₂Se₃ by over half.", "We haven't compared a gradient at Os with measurement, so the known error doesn't cover it.", "The gradients are those of the magnetic state, whose order, uneven filling of the orbitals or slight distortion can give a site a gradient or an asymmetry that the structure's symmetry forbids. Where it makes a site's atoms differ, the largest is given. An NQR line leaves out the hyperfine field of that order, which would split it.", "The gradient at Os depends on how its open d shell is filled, which spin–orbit coupling, left out here, can change. In our tests on four salts of Fe with nearly degenerate d orbitals, the splittings were mostly 1.6 to 3 times too large.", "The remaining notes are on the crystal's structure and ground state.", "With spin–orbit coupling a gap in r²SCAN is usually too narrow, so it needn't be nearer the real one than the gap without.", "The magnetic orders were compared without spin–orbit coupling, which is strong on Os, and can change which is lowest.", "r²SCAN can choose the wrong magnetic order, or give one to a crystal that really has none."], "caution": "The crystal's structure or ground state is in some doubt; see the notes after the results.", "structure": {"cell": {"a": 5.582, "c": 6.839}, "sites": [["Sr", "1a", 0, 0, 0], ["Sr", "2d", "1/3", "2/3", 0.345], ["Mg", "1b", 0, 0, 0.5], ["Os", "2d", "1/3", "2/3", 0.8322], ["O", "3e", 0.5, 0, 0], ["O", "6i", 0.1712, 0.8288, 0.6726]], "relaxed_in": "r²SCAN", "starting_structure": "a calculated one from the Alexandria database"}, "values": {"sites": {"Sr1": {"Vzz_1e21_V_per_m2": -1.91, "asymmetry": 0.0, "isotope": "87Sr", "quadrupole_coupling_size_MHz": 14.1, "highest_NQR_line_MHz": 2.35}, "Sr2": {"Vzz_1e21_V_per_m2": 1.0, "asymmetry": 0.0, "isotope": "87Sr", "quadrupole_coupling_size_MHz": 7.41, "highest_NQR_line_MHz": 1.23}, "Mg": {"Vzz_1e21_V_per_m2": -0.036, "asymmetry": 0.0, "isotope": "25Mg", "quadrupole_coupling_size_MHz": 0.175, "highest_NQR_line_MHz": 0.053}, "Os": {"Vzz_1e21_V_per_m2": -0.7, "asymmetry": 0.0, "Vzz_axis": "along c", "isotope": "189Os", "quadrupole_coupling_size_MHz": 14.5, "highest_NQR_line_MHz": 7.25}, "O1": {"Vzz_1e21_V_per_m2": 8.22, "asymmetry": 0.02, "isotope": "17O", "quadrupole_coupling_size_MHz": 5.09, "highest_NQR_line_MHz": 1.53}, "O2": {"Vzz_1e21_V_per_m2": 6.65, "asymmetry": 0.02, "isotope": "17O", "quadrupole_coupling_size_MHz": 4.12, "highest_NQR_line_MHz": 1.24}}}, "ground_state": {"method": "r²SCAN", "program": "dft", "energy_above_hull_meV_per_atom": 0, "magnetic_order": "antiferromagnetic"}, "notes_on_the_results": {"notes": ["By Löwdin's projections in the DFT code, Os's d orbitals hold 5.77 electrons, and dxy + dx²−y² − (dxz + dyz)/2 − dz² is 0.00, with z along the axis of Vzz. These counts move charge from anions to cations, so they compare only between sites with like neighbours, and to about 0.03 electron. A positive imbalance makes Vzz more positive, but uneven p orbitals, which aren't counted, often outweigh it.", "The remaining notes are on the crystal's structure and ground state.", "Without a U, the gap in r²SCAN of a compound with moments on an open d shell can be several times too narrow."]}, "run_times": {"this_property": ["r²SCAN single point with electric field gradients (15 atoms, 288 k-points, spin-polarised): 2.0 min on 4 vCPUs (Intel Xeon).", "r²SCAN single point (15 atoms, 288 k-points, spin-polarised): 28 s on 16 vCPUs (Intel Xeon).", "Together these used 15 vCPU-minutes."]}}